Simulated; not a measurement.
{"material": "amorphous SiO₂/largely crystalline HfO₂ with an oxide layer of 50% Ba and 50% Dy", "family": "dipole layers between amorphous silica and largely crystalline hafnia", "design": {"dopant": "Dy", "codopant": "Ba", "share": 50}, "added_cations_1e14_per_cm2": {"Ba": 3.63, "Dy": 3.63}, "method": "Learned potentials made this structure. NEP89 quenched the two films, and PET-MAD relaxed them, and then, with every mass set to 25 u, melted the middle of the stack at 5000 K, held it at 3200 K for 4.5 ps, cooled it to 1400 K in 9 ps and then to 100 K, and relaxed it. r²SCAN in our DFT code at 500 eV (PAW, Γ point, dipole correction) then relaxed it for up to 12 steps, towards 0.12 eV/Å. Atoms tagged 0 stayed where the potentials put them, and those tagged 2 moved as one body. The undoped stacks' and crystalline oxides' values were calculated beforehand in our DFT code, with the same PAW files. A threshold shift is the vacuum step of a blank, which is the same stack with a layer of HfO₂, less this stack's. The learned potential is poor for open 4f shells, so it melted Y in place of Dy, and only the DFT relaxation tells the two apart. There Dy is trivalent, with its 4f electrons held in the core, so their levels are left out of the gap.", "check_against_measurements": "This method missed its check: for six elements, differences between mean shifts were 0.32 V off, where 0.25 was allowed and predicting no change gives 0.44. That supports a large change's direction, and not its size. The other quantities are unchecked. No measured shift was compared for Ba. Measured with Dy alone, in other stacks: about −0.25 V from a 1 nm cap, of which an unknown share reached the interface (Van Elshocht et al., Journal of Vacuum Science and Technology B 27, 209, 2009).", "limits": "There is no silicon channel, gate metal or fixed charge, and the layer was put at the interface by hand. The potentials have no explicit long-range electrostatics. PET-MAD's energies favour large dipoles more than r²SCAN's do, so it probably exaggerates differences between layers. The slab's free faces can set its gap. The melt's height is fixed by an assumed volume for each oxide, which the added thickness mostly repeats.", "note": "This is one small glass. Its step scatters from glass to glass by 0.6 to 1.2 V, depending on the layer, so only the mean of many is a prediction. A state's shares are as our DFT code divides it among the atoms, and another division would give other shares.", "caution": "Some of these results are doubtful; see the notes after them.", "zero_of_the_shifts": "The blank only adds HfO₂ to HfO₂, which should shift nothing, yet its vacuum step lies 0.26 ± 0.05 V from that of the stack with no layer, for an unknown cause. So the zero of these shifts is unsure by about that much, and those from the blank were mostly more negative than the measured ones.", "threshold_shift_of_all_cells_V": {"mean": -0.98, "standard_error": 0.08, "cells": 128, "mean_from_the_stack_with_no_layer": -0.715}, "r2SCAN": {"vacuum_step_hafnia_less_silica_eV": -0.53, "slab_gap_eV": 3.563, "highest_filled_state_shares": {"O": 0.93, "Si": 0.0, "Hf": 0.01, "Ba": 0.03, "Dy": 0.03}, "lowest_empty_state_shares": {"O": 0.59, "Si": 0.06, "Hf": 0.07, "Ba": 0.21, "Dy": 0.07}, "threshold_shift_V": -0.821, "largest_force_left_eV_per_angstrom": 0.106, "dopants": {"Ba": {"effective_coordination_number": 5.43, "oxygen_bond_angstrom": 2.704, "share_of_its_oxygens_on_Si": 0.44, "share_of_its_oxygens_on_Hf": 0.5}, "Dy": {"effective_coordination_number": 5.25, "oxygen_bond_angstrom": 2.229, "share_of_its_oxygens_on_Si": 0.2, "share_of_its_oxygens_on_Hf": 0.75}}, "Si_O_Si_bridges": 46, "oxygens_on_one_Si": 5, "O_O_bonds": 0}, "structure_from_the_learned_potentials": {"cell_angstrom": [10.5, 10.5, 29.0], "elements": "O O O O Si O O Si O Si O Si O O O O O Si Si O O Si Si Si O Si O O O Si O O O Si Si O O O Si O Si O O Si O Si O O Si O O O O O Si O O O O O O Si O Si Si O O O Si O O Si O O Hf O O O O O Hf O Hf Hf O O O Hf Hf O Hf Hf O O Hf Hf O O O O O O O O O Hf O O Hf Hf O O O O O O O Hf O O O Hf Hf Hf O Hf Hf O O O Hf O O O Hf O O O Hf O Hf O Hf O O O O Ba O Ba O Ba O Dy Dy O O O Dy Dy Ba O", "tags": "111010101100111010101010011111110101000001110000000000011001110011110001112212122212112122222111111122121221212212112121112111222212211221112122111111111111111111", "positions_angstrom": [[4.575, 6.899, 10.167], [7.812, 8.402, 9.486], [8.066, 3.269, 14.122], [5.884, 2.443, 5.388], [9.8, 1.746, 10.659], [0.564, 1.267, 5.303], [7.02, 1.648, 12.199], [8.22, 1.629, 8.188], [8.573, 5.979, 9.291], [4.77, 5.245, 9.988], [4.979, 0.571, 7.154], [3.121, 4.092, 7.571], [7.013, 9.555, 11.668], [0.324, 9.161, 9.574], [1.288, 6.389, 12.267], [8.508, 2.124, 5.148], [9.401, 8.388, 11.714], [9.2, 8.319, 5.765], [1.32, 8.072, 8.903], [8.0, 7.351, 5.159], [5.76, 0.732, 9.907], [5.835, 0.018, 8.406], [7.863, 8.317, 11.094], [1.862, 1.843, 8.665], [3.276, 1.653, 5.519], [4.237, 7.901, 8.907], [9.53, 2.677, 11.948], [3.616, 4.937, 8.859], [9.546, 5.455, 11.363], [0.596, 5.718, 10.969], [7.45, 4.237, 11.772], [0.924, 6.647, 9.591], [7.012, 6.582, 7.436], [7.877, 5.453, 10.741], [3.934, 6.487, 6.058], [2.826, 8.52, 9.409], [9.583, 1.3, 7.385], [5.411, 6.386, 5.364], [4.66, 1.943, 6.338], [0.157, 7.94, 5.116], [6.974, 6.236, 5.835], [9.883, 0.308, 11.368], [0.567, 1.764, 9.655], [8.006, 2.955, 12.554], [1.915, 0.639, 7.574], [9.534, 1.0, 5.781], [1.792, 3.168, 7.703], [2.84, 7.321, 5.199], [8.152, 7.243, 8.396], [7.395, 0.229, 8.0], [2.162, 9.77, 5.313], [4.149, 7.168, 7.5], [7.429, 4.682, 5.517], [3.195, 5.057, 6.283], [1.643, 8.293, 5.696], [4.8, 0.145, 12.325], [6.333, 5.078, 9.856], [9.048, 9.944, 5.514], [7.467, 2.858, 7.43], [7.358, 6.859, 11.6], [4.027, 4.458, 11.24], [6.152, 0.458, 11.487], [4.41, 3.12, 7.427], [1.981, 0.748, 5.928], [2.705, 3.462, 11.044], [8.498, 1.972, 9.72], [5.353, 9.022, 8.703], [2.962, 2.236, 9.874], [7.337, 3.072, 5.822], [9.196, 7.953, 7.368], [1.437, 8.235, 7.293], [0.095, 9.386, 11.166], [5.837, 8.163, 18.163], [9.263, 0.807, 18.393], [2.258, 0.483, 23.456], [0.506, 6.882, 23.88], [2.145, 6.244, 18.082], [2.262, 9.73, 21.872], [5.89, 0.568, 18.165], [5.759, 9.737, 21.868], [9.258, 0.484, 23.454], [5.759, 7.21, 22.069], [9.21, 9.87, 19.86], [5.758, 0.487, 23.453], [7.588, 3.33, 20.22], [7.67, 1.512, 16.484], [5.758, 1.96, 22.063], [7.494, 1.857, 18.594], [7.51, 8.324, 22.352], [7.509, 4.442, 23.825], [5.758, 5.736, 23.457], [0.51, 3.069, 22.354], [4.01, 4.441, 23.829], [0.42, 8.543, 20.276], [7.692, 7.291, 17.569], [0.556, 1.946, 18.436], [2.323, 0.737, 18.06], [7.554, 8.571, 20.24], [2.101, 3.389, 18.068], [0.508, 5.817, 19.996], [0.509, 4.439, 23.825], [9.259, 7.205, 22.059], [0.599, 0.6, 19.975], [7.512, 6.884, 23.879], [7.466, 0.545, 20.124], [7.51, 3.074, 22.351], [2.259, 7.202, 22.066], [1.987, 8.765, 18.247], [4.008, 8.322, 22.356], [9.234, 4.716, 19.576], [7.509, 9.692, 23.827], [0.507, 9.689, 23.823], [6.092, 3.406, 18.108], [2.259, 1.952, 22.064], [4.098, 0.497, 19.996], [3.932, 8.478, 20.046], [4.007, 6.882, 23.884], [5.839, 4.63, 19.733], [9.26, 1.956, 22.064], [3.653, 8.638, 16.368], [3.985, 3.452, 20.169], [2.281, 4.699, 19.578], [4.008, 3.073, 22.354], [3.795, 7.587, 18.175], [9.493, 6.151, 17.965], [2.346, 10.065, 19.816], [2.258, 5.733, 23.458], [5.758, 4.488, 21.87], [4.008, 1.632, 23.88], [4.01, 9.691, 23.829], [1.991, 9.925, 16.304], [7.508, 1.634, 23.878], [9.256, 9.733, 21.869], [9.132, 3.372, 18.02], [5.828, 9.744, 19.719], [9.26, 4.482, 21.868], [0.509, 1.631, 23.883], [4.31, 5.785, 19.129], [0.476, 7.315, 18.646], [2.665, 0.227, 14.581], [9.258, 5.735, 23.451], [0.467, 3.327, 20.083], [0.51, 8.319, 22.351], [2.261, 4.481, 21.873], [9.318, 8.696, 18.162], [0.418, 8.919, 15.724], [7.496, 5.896, 16.165], [5.543, 0.015, 15.548], [7.393, 5.804, 19.281], [2.234, 2.958, 15.308], [4.258, 2.118, 16.149], [9.216, 7.044, 14.245], [7.859, 8.604, 15.93], [9.216, 10.285, 16.432], [4.135, 2.06, 18.295], [0.521, 1.186, 16.428], [2.493, 2.708, 12.453], [1.391, 4.31, 10.627], [7.608, 3.704, 16.166], [2.732, 0.585, 12.527], [3.305, 7.523, 12.524], [1.482, 9.353, 11.975]]}, "structure_after_r2SCAN": {"cell_angstrom": [10.5, 10.5, 29.0], "elements": "O O O O Si O O Si O Si O Si O O O O O Si Si O O Si Si Si O Si O O O Si O O O Si Si O O O Si O Si O O Si O Si O O Si O O O O O Si O O O O O O Si O Si Si O O O Si O O Si O O Hf O O O O O Hf O Hf Hf O O O Hf Hf O Hf Hf O O Hf Hf O O O O O O O O O Hf O O Hf Hf O O O O O O O Hf O O O Hf Hf Hf O Hf Hf O O O Hf O O O Hf O O O Hf O Hf O Hf O O O O Ba O Ba O Ba O Dy Dy O O O Dy Dy Ba O", "tags": "111010101100111010101010011111110101000001110000000000011001110011110001112212122212112122222111111122121221212212112121112111222212211221112122111111111111111111", "positions_angstrom": [[4.474, 6.923, 10.188], [7.764, 8.37, 9.482], [8.303, 3.492, 13.891], [5.884, 2.443, 5.388], [9.828, 1.654, 10.625], [0.564, 1.267, 5.303], [7.187, 1.589, 12.192], [8.22, 1.629, 8.188], [8.594, 5.942, 9.218], [4.716, 5.29, 9.994], [4.979, 0.571, 7.154], [3.121, 4.092, 7.571], [7.01, 9.51, 11.659], [0.21, 9.12, 9.466], [1.181, 6.169, 12.395], [8.508, 2.124, 5.148], [9.375, 8.28, 11.656], [9.2, 8.319, 5.765], [1.316, 8.082, 8.905], [8.0, 7.351, 5.159], [5.827, 0.769, 9.887], [5.835, 0.018, 8.406], [7.826, 8.251, 11.088], [1.862, 1.843, 8.665], [3.276, 1.653, 5.519], [4.2, 7.918, 8.916], [9.673, 2.627, 11.888], [3.582, 4.94, 8.858], [9.53, 5.39, 11.274], [0.609, 5.658, 10.977], [7.476, 4.065, 11.482], [0.986, 6.67, 9.669], [7.012, 6.582, 7.436], [7.843, 5.401, 10.616], [3.934, 6.487, 6.058], [2.808, 8.624, 9.344], [9.583, 1.3, 7.385], [5.411, 6.386, 5.364], [4.66, 1.943, 6.338], [0.157, 7.94, 5.116], [6.974, 6.236, 5.835], [9.771, 0.206, 11.304], [0.627, 1.641, 9.685], [8.135, 2.944, 12.407], [1.915, 0.639, 7.574], [9.534, 1.0, 5.781], [1.792, 3.168, 7.703], [2.84, 7.321, 5.199], [8.152, 7.243, 8.396], [7.395, 0.229, 8.0], [2.162, 9.77, 5.313], [4.149, 7.168, 7.5], [7.429, 4.682, 5.517], [3.195, 5.057, 6.283], [1.643, 8.293, 5.696], [4.89, 0.244, 12.267], [6.278, 5.161, 9.781], [9.048, 9.944, 5.514], [7.467, 2.858, 7.43], [7.348, 6.769, 11.551], [4.038, 4.404, 11.217], [6.251, 0.468, 11.451], [4.41, 3.12, 7.427], [1.981, 0.748, 5.928], [2.721, 3.428, 10.994], [8.544, 1.982, 9.7], [5.33, 9.038, 8.729], [3.002, 2.203, 9.823], [7.337, 3.072, 5.822], [9.196, 7.953, 7.368], [1.437, 8.235, 7.293], [0.02, 9.299, 11.072], [5.653, 7.746, 17.584], [9.155, 0.311, 17.759], [2.152, -0.073, 22.824], [0.4, 6.326, 23.248], [2.031, 5.725, 17.406], [2.156, 9.174, 21.24], [5.761, 0.112, 17.563], [5.653, 9.181, 21.236], [9.151, -0.071, 22.822], [5.653, 6.654, 21.437], [9.122, 9.354, 19.227], [5.652, -0.069, 22.821], [7.468, 2.786, 19.6], [7.583, 1.164, 15.868], [5.652, 1.404, 21.431], [7.374, 1.341, 17.977], [7.404, 7.768, 21.72], [7.403, 3.886, 23.193], [5.652, 5.181, 22.825], [0.404, 2.514, 21.722], [3.904, 3.885, 23.197], [0.342, 7.994, 19.634], [7.523, 6.948, 17.084], [0.428, 1.448, 17.914], [2.186, 0.257, 17.543], [7.468, 8.011, 19.531], [1.978, 2.901, 17.536], [0.404, 5.306, 19.338], [0.403, 3.884, 23.194], [9.153, 6.649, 21.428], [0.456, 0.063, 19.406], [7.406, 6.328, 23.247], [7.364, -0.0, 19.487], [7.403, 2.518, 21.72], [2.153, 6.647, 21.434], [1.891, 8.27, 17.591], [3.901, 7.766, 21.724], [9.14, 4.221, 19.031], [7.403, 9.136, 23.195], [0.401, 9.133, 23.191], [5.976, 2.926, 17.51], [2.153, 1.397, 21.433], [3.98, -0.042, 19.401], [3.776, 7.936, 19.432], [3.9, 6.327, 23.252], [5.732, 4.134, 19.133], [9.154, 1.4, 21.433], [3.499, 8.032, 15.68], [3.889, 2.955, 19.56], [2.214, 4.226, 18.984], [3.902, 2.517, 21.722], [3.667, 7.078, 17.53], [9.351, 5.64, 17.272], [2.219, 9.514, 19.217], [2.152, 5.177, 22.826], [5.652, 3.932, 21.238], [3.902, 1.077, 23.248], [3.904, 9.135, 23.197], [1.881, 9.549, 15.754], [7.402, 1.078, 23.246], [9.15, 9.177, 21.237], [9.094, 2.884, 17.489], [5.694, 9.255, 19.106], [9.154, 3.926, 21.236], [0.402, 1.075, 23.252], [4.184, 5.278, 18.512], [0.359, 6.8, 17.969], [2.708, -0.382, 14.02], [9.152, 5.18, 22.82], [0.348, 2.793, 19.524], [0.404, 7.763, 21.719], [2.155, 3.926, 21.241], [9.299, 8.228, 17.52], [0.358, 8.517, 15.111], [7.029, 5.574, 15.794], [5.484, -0.307, 14.973], [7.321, 5.278, 18.752], [2.002, 2.774, 14.92], [3.95, 1.624, 15.616], [9.162, 6.461, 13.853], [7.71, 8.227, 15.455], [9.122, 9.869, 15.77], [4.004, 1.56, 17.741], [0.479, 0.741, 15.83], [2.474, 2.574, 12.331], [1.409, 4.268, 10.561], [7.603, 3.505, 15.896], [2.795, 0.448, 12.099], [3.054, 7.518, 13.061], [1.441, 9.239, 11.768]]}, "notes_on_the_results": {"known_limit": "Where our DFT code holds a lanthanide's 4f shell in the core, it uses pslibrary's PAW files with an added f projector. That projector was set by agreement with VASP, so a repeat in VASP isn't wholly independent. "}, "run_times": ["melt and quench of 2 cells with the learned potential PET-MAD, 64 runs (162 atoms): 2,044 to 5,319 s each on 4 vCPUs (AMD EPYC, Intel Xeon).", "r²SCAN relaxation in our DFT code, 128 runs (162 atoms): 120 to 1,355 s each on 16 vCPUs (AMD EPYC, Intel Xeon).", "HSE06 single point in our DFT code, 4 runs (162 atoms): 487 to 841 s each on 16 vCPUs (AMD EPYC)."]}